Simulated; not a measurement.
{"formula": "Ti6Fe5Ni", "space_group": "Cmmm", "property": "orbital make-up of the electronic states", "method": {"name": "r²SCAN, with Löwdin's projections of the states", "program": "our DFT code", "known_error": "In our tests on 61 crystals, our DFT code and VASP agreed within 0.05 eV on a centre and 1 point on a share nine times in ten, but another choice of orbitals often changes a share by 10 to 60% of itself, and typically moves a centre by 0.1 eV, or by 0.3 for an early metal's d and 0.7 for a metal's p."}, "notes": ["Our DFT code projects the states on free atoms' orbitals, made orthogonal by Löwdin's method, and our own script averages over energy, so counts and shares are approximate.", "A shell's centre is the mean energy of the middle 80% of its filled states, over all its element's atoms, and its marks are the means around their 10% and 90% points. Its count includes its share of the bonds, so a formally empty shell has one too.", "Energies are from the Fermi level, and states are counted down to −12 eV, or −17 for Ti 3d. A shell may have gaps between its marks, so its centre is a mean and needn't be a level. Weight in a distant band can pull a mark far out, and the centre too.", "Densities of states are of both spins, and are converged to about 5%, except beside narrow peaks and in dips. Those at the Fermi level are averaged over about 0.1 eV, so beside a steep edge they take in its tail.", "The rest of the states lies in shells that aren't named, such as most elements' outer s, or in no orbital, as between the atoms. Most metals' empty p shells aren't projected on, so their neighbours' counts and shares take in part of that weight.", "The remaining notes are on the crystal's structure and ground state.", "r²SCAN puts the magnetic metals Cr, Fe and Co too low in energy beside many of their compounds, so one that has been made can seem unstable, most of all where that element is among its competing phases.", "r²SCAN can give a metal moments that are too large, or that the real one lacks, and can choose the wrong order."], "structure": {"cell": {"a": 4.21, "b": 12.622, "c": 5.956}, "sites": [["Ti", "4k", 0, 0, 0.2446], ["Ti", "8n", 0, 0.331, 0.2486], ["Fe", "2b", 0.5, 0, 0], ["Fe", "4i", 0, 0.1666, 0], ["Fe", "4j", 0, 0.1651, 0.5], ["Ni", "2c", 0.5, 0, 0.5]], "relaxed_in": "r²SCAN", "starting_structure": "a calculated one from the Alexandria database"}, "values": {"filled_shells": {"Ti 3d": {"electrons_per_atom": 2.9, "centre_eV": -2.19, "lower_mark_eV": -3.8, "upper_mark_eV": -0.7}, "Fe 3d": {"electrons_per_atom": 6.9, "centre_eV": -1.94, "lower_mark_eV": -3.3, "upper_mark_eV": -0.7}, "Ni 3d": {"electrons_per_atom": 8.7, "centre_eV": -2.87, "lower_mark_eV": -3.8, "upper_mark_eV": -1.6}}, "states_at_the_fermi_level_per_eV_per_atom": 0.49, "mean_states_per_eV_per_atom_in_ranges_from_the_fermi_level": {"−1.5 to 0 eV": 1.09, "−0.3 to 0 eV": 0.58, "0 to 0.3 eV": 0.58, "0 to 1.5 eV": 0.94}, "shares_at_the_fermi_level_percent": {"Fe 3d": 37, "Ti 3d": 36, "Ni 3d": 5, "the rest": 22}, "states_at_the_fermi_level_per_eV_per_atom_of_its_element": {"Ti 3d": 0.36, "Fe 3d": 0.44, "Ni 3d": 0.3}}, "ground_state": {"method": "r²SCAN", "program": "our DFT code", "energy_above_hull_meV_per_atom": 14, "magnetic_order": "ferrimagnetic"}, "notes_on_the_results": {"notes": ["Within 1.5 eV of the Fermi level the density of states, per eV and atom and averaged over about 0.1 eV, is highest (2.04) at the lower end of that range. Within 1.5 eV of the Fermi level it is lowest (0.49) at the Fermi level."]}, "run_times": {"this_property": ["Our DFT code, r²SCAN single point with density of states (12 atoms, 486 k-points, 3,179-point k-mesh for the density of states, spin-polarised): 91 s on 16 vCPUs (AMD EPYC)."]}}